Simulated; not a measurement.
{"property": "capture of carriers at a defect's level", "host": "rutile TiO₂", "formula": "TiO2", "space_group": "P4_2/mnm", "defect": "a vacancy of Ti", "symbol": "v_Ti", "level": "(-1/-2)", "method": "Every value is calculated by DFT, and not measured, in our plane-wave PAW DFT code. Each is under its method's name: the screened hybrid HSE06; DD-r²SCAN, which is r²SCAN with a share of 1/ε∞ = 0.143 of unscreened exact exchange; the middle-range hybrid HISS; or plain r²SCAN, whose gap is too narrow. The cell has 144 sites, on r²SCAN's lattice, with one mean-value k-point and smooth cutoffs centred on 510 eV (HSE06 and HISS) and 540 eV (DD-r²SCAN and r²SCAN). Each charge's start came from a search of many sites, shapes and spins in r²SCAN and HSE06, on an earlier build. HSE06 relaxed those starts. To find two states that a downhill path joins, one charge's structure is then given the other charge and relaxed. Each method relaxed both states at those spins, and followed each along the line through the minima, with closed shells kept unpolarised. Lower electronic states were searched for at both minima's structures, and not at the other points. The points take a looser SCF tolerance than the default, which moved a test's energy by under 0.2 meV. Where the carrier leaves its orbital on the defect, the difference of the two curves is extended as a straight line. Levels have Kumagai and Oba's correction (Phys. Rev. B 89, 195205), and count from that method's own band edges. The ions beyond the cell are added, as a second vibration that a point charge displaces, to the relaxation energies, Huang–Rhys factors, light, barriers and cross-sections. Cross-sections follow Alkauskas, Yan and Van de Walle (Phys. Rev. B 90, 075202), on each method's anharmonic curves. All take HSE06's electron–phonon coupling with the bands within 26 meV of the edge, uncorrected for the cell's charge, and a point charge's Sommerfeld factor at HSE06's harmonic mean mass. That analysis is by our own code. There is no spin–orbit coupling, dispersion term, vibrational entropy or narrowing of the gap by vibrations.", "lab_check": {"result": "This kind missed most of the marks that were set before it was compared with measurements. Only its levels passed. The figures are HSE06's, mostly for Si, Ge and GaN, and no gate oxide or silicon nitride was checked.", "levels": "Passed in HSE06 and DD-r²SCAN, and missed in the other two. 55 of 57 were found, and missed by 0.13 eV on average (10% of the gap), and by up to 0.67. DD-r²SCAN's missed by 0.13, HISS's by 0.18 and r²SCAN's by 0.28. Differences within a host missed by 0.14 eV, which is 90% of their mean size, though those over 0.2 eV had the right sign in 93% of pairs. The only three in oxides (Ga₂O₃ and ZnO) were all about 0.4 eV too shallow (34 to 71% of their depth). HSE06's gaps of GaN and AlN are 8% too narrow, and the other hybrids' 5 to 16% too wide. Oxides' gaps may be further off.", "relaxation_energies": "Missed. 20 were too large by 0.17 eV on average (53% of the measured mean), as an offset and not a factor, and the other hybrids' were larger still. In GaN about 0.07 eV of that comes from how the measured ones are defined. Changes within a host were good to 28%, and those over 0.1 eV had the right sign in 96% of pairs. Ten phonon energies were 37% too low, largely as they leave out the ions beyond the cell.", "light": "Missed. All 16 energies were too low, by 0.45 eV on average (17%; DD-r²SCAN's missed by 12% and HISS's by 11%) and by up to 1.3 in ZnO, though changes over 0.2 eV within a host all had the right sign. Ten widths in GaN were within 11% on average, but their order was unreliable.", "cross_sections": "Missed badly. 30 of 44 got a value. The 16 that release under three times their relaxation energy were off by a median factor of 10, and by up to 10⁵. The other 14 were off by a median factor of about 6,000, and by up to 10¹⁰ or more, nearly all too low, as were all 7 at attractive centres.", "barriers": "Missed. The cross-sections' own had a value for only 11, which missed by 0.02 eV on average, or as much as their size. Of the 16 classical barriers on the curves, 8 were under 0.1 eV, and the rest were 0.12 to 2.3 eV. So a high barrier or a small cross-section here doesn't show that the real capture is slow."}, "known_error": "A random sample, of 69 levels of 25 defects, was repeated in HSE06 in a cell about twice as large, at one k-point. In gaps over 2 eV the levels moved by 0.3% of the gap on average, the relaxation energies by 1.5% of their mean and the barriers by 5% of theirs. In narrower gaps those were 1.3%, 7% and 27%, the last mostly in a few cases. Cross-sections typically moved under twofold, but at worst by over 10⁵ (in Ge). By the later, fuller set of those repeats, about one in nine distances between the minima, and one in seven Huang–Rhys factors, moved by 10% or more. Searching 26 crossings in all coordinates changed their barriers by about 20% of their mean, and lowered 5 by over 0.1 eV. In a small cell, VASP's HSE06 repeated 172 sums of the two relaxation energies to 0.3% of their mean in the wider gaps, and to 0.5% in the narrower. In one more it ended in another electronic state, and was 55% higher. A barrier that rests on an extended curve is rough. Searching 61 defects again, with three times the random moves, found a lower state at 7 of their 183 stable charges (4%).", "definitions": "Q is the mass-weighted distance along the straight line from the higher charge's minimum (x = 0) to the lower's (x = 1). A charge's relaxation energy is its energy at the other's structure above its own minimum. Its phonon energy is from the cell's curvature along Q about that minimum, and its Huang–Rhys factor counts the phonons in its relaxation. A barrier on the curves is the least classical energy at which the two states meet, with the carrier at its band's edge. Tunnelling or a crossing off the line can make a real activation energy far lower, and a repulsive centre's field adds to it. Marcus's is (released − λ)²/4λ, for the mean relaxation energy λ, where the two are within twofold. A capture is inverted if it releases more than the final charge's relaxation energy. Light's energies are vertical ones, between the level and that band's edge. They're given where they lie in the gap and both charges keep the carrier on the defect, and don't show that it glows. A width is at half height, for a Gaussian. It takes one vibration along the line for all those in the cell, and so is narrower than they would give wherever soft and stiff ones both take part. A cross-section is for direct capture by many phonons alone, into one final structure, and is the coefficient over √(3kT/m), with the density-of-states mass. It leaves out capture through excited or hydrogen-like states, other vibrations, Auger capture and light, so a real one can be far larger. The carrier is taken to be in its band, though many oxides trap holes by themselves. A host's atom between the sites, with an empty site beside it, has sometimes just swung aside by about 1 Å, with its bonds whole. A small v is a vacancy.", "notes_with_values_in_HSE06_unless_they_name_another_method": ["This host has a very soft polar vibration, so its values depend more than most on the cell and the lattice.", "In this host HSE06 traps a hole with no defect, about 0.23 eV from its band's edge, and an electron about 0.21 eV from its own. So a defect binds one only by as much as its level is deeper than that.", "Some of these results are doubtful; see the notes after them."], "band_gap_eV": {"HSE06": 3.42, "DD-r²SCAN": 3.47, "HISS": 4.16, "r²SCAN": 2.22}, "level_above_valence_band_eV": {"HSE06": 1.71, "DD-r²SCAN": 1.7, "HISS": 2.25, "r²SCAN": 0.88}, "distance_between_the_minima_u½Å": {"HSE06": 3.43, "DD-r²SCAN": 3.14, "HISS": 2.86, "r²SCAN": 2.91}, "longest_move_of_an_atom_Å": {"HSE06": 0.22, "DD-r²SCAN": 0.22, "HISS": 0.22, "r²SCAN": 0.2}, "part_of_each_relaxation_energy_from_ions_beyond_the_cell_eV": 0.26, "states": [{"charge": -1, "net_spin_μB": 1, "structure_in_HSE06": "One O lies between the sites, with 1 O at 1.29 Å and 1 Ti at 2.25 Å. A 6-fold site of Ti is empty, 1.69 Å from the O. A 3-fold site of O is empty, 1.09 Å from the O. The two empty sites are 1.98 Å apart.", "relaxation_is_a_rough_one_from_an_extended_curve_in": "r²SCAN", "relaxation_energy_eV": {"HSE06": 1.57, "DD-r²SCAN": 1.51, "HISS": 1.78, "r²SCAN": 1.21}, "phonon_energy_meV": {"HSE06": 30, "DD-r²SCAN": 32, "HISS": 38, "r²SCAN": 32}, "Huang_Rhys_factor": {"HSE06": 46.0, "DD-r²SCAN": 42.0, "HISS": 43.0, "r²SCAN": 33.0}}, {"charge": -2, "net_spin_μB": 0, "structure_in_HSE06": "One O lies between the sites, with 1 O at 1.40 Å and 2 Ti at 1.88 to 2.71 Å. A 6-fold site of Ti is empty, 1.75 Å from the O. A 3-fold site of O is empty, 1.03 Å from the O. The two empty sites are 1.98 Å apart.", "relaxation_energy_eV": {"HSE06": 1.55, "DD-r²SCAN": 1.51, "HISS": 1.73, "r²SCAN": 1.29}, "phonon_energy_meV": {"HSE06": 37, "DD-r²SCAN": 39, "HISS": 46, "r²SCAN": 38}, "Huang_Rhys_factor": {"HSE06": 38.0, "DD-r²SCAN": 35.0, "HISS": 34.0, "r²SCAN": 30.0}}], "electron_capture": {"reaction": "v_Ti(-1) + e⁻ → v_Ti(-2)", "centre": "repulsive", "energy_released_eV": {"HSE06": 1.71, "DD-r²SCAN": 1.77, "HISS": 1.91, "r²SCAN": 1.34}, "barrier_on_the_curves_eV": {"HSE06": 0.01, "DD-r²SCAN": 0.02, "HISS": 0.01, "r²SCAN": 0.0}, "Marcus's_barrier_eV": {"HSE06": 0.0, "DD-r²SCAN": 0.01, "HISS": 0.0, "r²SCAN": 0.0}, "emitted_light_eV": {"HSE06": 0.16, "DD-r²SCAN": 0.26, "HISS": 0.18}, "absorbed_light_that_frees_the_carrier_eV": {"HSE06": 3.27, "DD-r²SCAN": 3.29, "HISS": 3.69}, "doubts_on_the_cross_section": "The coupling along the line is very weak, as it is where symmetry forbids it, so other vibrations, or a band just past the edge, may carry the capture.", "direct_multiphonon_cross_section_at_300_K_cm²": {"HSE06": 1.1e-16, "DD-r²SCAN": 7.6e-17, "HISS": 7.2e-17, "r²SCAN": 1e-16}, "its_range_among_the_hybrids_in_decades": 0.2, "in_HSE06": {"coupling_eV_per_u½Å": 0.0027, "coupling_taken_at": "v_Ti(-2)", "Sommerfeld_factor_at_300_K": 0.88, "coefficient_at_300_K_cm³_per_s": 1.4e-09, "cross_section_cm²": {"150 K": 1.6e-16, "450 K": 8.9e-17}, "its_activation_energy_near_300_K_eV": -0.01}}, "hole_capture": {"reaction": "v_Ti(-2) + h⁺ → v_Ti(-1)", "centre": "attractive", "energy_released_eV": {"HSE06": 1.71, "DD-r²SCAN": 1.7, "HISS": 2.25, "r²SCAN": 0.88}, "barrier_rests_on_an_extended_curve_in": "HSE06, DD-r²SCAN, HISS and r²SCAN", "barrier_on_the_curves_eV": {"HSE06": 0.0, "DD-r²SCAN": 0.01, "HISS": 0.04, "r²SCAN": 0.03}, "Marcus's_barrier_eV": {"HSE06": 0.0, "DD-r²SCAN": 0.01, "HISS": 0.03, "r²SCAN": 0.03}, "emitted_light_eV": {"HSE06": 0.15, "DD-r²SCAN": 0.19, "HISS": 0.46}, "absorbed_light_that_frees_the_carrier_eV": {"HSE06": 3.26, "DD-r²SCAN": 3.21, "HISS": 3.98, "r²SCAN": 2.17}, "doubts_on_the_cross_section": "A value over 1.6e-14 cm² passes what s-wave scattering allows at 300 K, so it only shows that the capture is very fast.", "direct_multiphonon_cross_section_at_300_K_cm²": {"HSE06": 1.9e-14, "DD-r²SCAN": 1.5e-14, "HISS": 5.4e-15, "r²SCAN": 6.5e-15}, "its_range_among_the_hybrids_in_decades": 0.5, "in_HSE06": {"coupling_eV_per_u½Å": 0.02, "coupling_taken_at": "v_Ti(-1)", "Sommerfeld_factor_at_300_K": 1.6, "coefficient_at_300_K_cm³_per_s": 1.4e-07, "cross_section_cm²": {"150 K": 3.4e-14, "450 K": 1.3e-14}, "its_activation_energy_near_300_K_eV": -0.02}}, "agreement_between_methods": {"the_level_lies": {"in the gap's upper half": "HSE06 and HISS", "in the gap's lower half": "DD-r²SCAN and r²SCAN"}, "the_lower_barrier_on_the_curves_is": {"neither, within 0.05 eV or both too high": "HSE06, DD-r²SCAN, HISS and r²SCAN"}, "the_electron's_capture_is": {"inverted": "HSE06, DD-r²SCAN, HISS and r²SCAN"}, "the_hole's_capture_is": {"inverted": "HSE06, DD-r²SCAN and HISS", "not inverted": "r²SCAN"}, "range_of_λ_among_the_hybrids_as_percent_of_its_mean": 15}, "atoms_in_HSE06": {"orbital_that_takes_the_carrier": "By Löwdin's projections at x = 0.5 and one k-point, which can make like atoms differ, it has 45% on O1 (mostly p), 33% on O2 (mostly p) and 6% on Ti1 (mostly d), and 1% on the half of the atoms that is furthest from the defect.", "bonds_and_near_distances_that_change_most_Å_from_-1_to_-2": ["Ti1–O1 2.246 → 1.875", "Ti3–O1 2.875 → 2.712", "O9–Ti1 1.799 → 1.958", "Ti3–O2 2.140 → 1.989", "O5–O1 2.797 → 2.940", "O10–Ti5 2.070 → 1.941", "Ti4–O2 2.378 → 2.261", "O1–O2 1.29 → 1.40", "O3–O1 3.590 → 3.685", "O4–O2 3.905 → 3.981"], "shortest_distances_between_a_vacancy's_neighbours_Å": ["O–O 1.29 → 1.40 (2.78 in the perfect crystal)", "O–O 2.61 → 2.66 (2.54 in the perfect crystal)", "O–O 2.74 → 2.69 (2.78 in the perfect crystal)", "O–O 2.73 → 2.73 (2.54 in the perfect crystal)", "O–O 2.80 → 2.94 (2.78 in the perfect crystal)", "O–O 2.98 → 3.00 (2.78 in the perfect crystal)"], "columns": "atom | place at x = 0, in Å from the defect's middle | move to x = 1, in Å | moments at x = 0 and 1, in μB | Bader charges likewise", "nearest_atoms": ["O1 | -0.51 -0.11 -0.43 | 0.05 0.16 -0.10 | 0.53 0.00 | -0.30 -0.57", "O2 | -0.16 -1.11 -1.17 | -0.01 -0.02 -0.07 | 0.38 0.00 | -0.44 -0.65", "O3 | 2.41 -2.10 0.21 | 0.02 -0.01 -0.01 | 0.00 0.00 | -1.05 -1.05", "Ti1 | -1.38 1.72 -1.40 | 0.04 -0.19 0.10 | 0.01 0.00 | 2.40 2.39", "O4 | 1.87 0.34 1.83 | 0.02 0.00 0.00 | 0.00 0.00 | -1.08 -1.08", "O5 | -0.04 -1.60 1.89 | 0.00 0.02 -0.02 | 0.00 0.00 | -1.07 -1.07", "O6 | 1.97 0.36 -1.49 | 0.05 -0.01 -0.03 | 0.00 0.00 | -1.08 -1.06", "Ti2 | -1.49 1.77 1.89 | 0.00 -0.03 0.00 | 0.00 0.00 | 2.38 2.37", "O7 | -2.06 2.37 0.21 | 0.00 -0.01 0.00 | 0.00 0.00 | -1.24 -1.24", "O8 | -2.79 0.27 -1.29 | -0.07 -0.01 -0.04 | 0.03 0.00 | -1.22 -1.22", "Ti3 | 1.11 -0.50 -2.77 | -0.04 -0.07 0.09 | 0.01 0.00 | 2.42 2.42", "Ti4 | -1.51 -3.07 -1.23 | -0.01 0.12 -0.02 | 0.01 0.00 | 2.41 2.42", "O9 | -2.22 2.53 -2.76 | 0.00 -0.05 0.01 | 0.00 0.00 | -1.19 -1.22", "O10 | -7.36 -4.36 -1.25 | 0.01 0.00 -0.02 | 0.00 0.00 | -1.23 -1.24", "Ti5 | -5.88 -2.92 -1.26 | -0.08 -0.10 0.01 | 0.00 0.00 | 2.45 2.45"]}, "curves_in_HSE06": {"columns": "x | Q in u½Å | the cell's energy in eV above its own minimum, of v_Ti(-1) | of v_Ti(-2). Brackets mark a point that the curve leaves out, as one charge's electrons are changing their state there or before it, and a dash one that wasn't obtained.", "points": ["-1.38 | -4.73 | 2.618 | –", "-1.03 | -3.53 | 1.415 | (4.094)", "-0.69 | -2.35 | 0.609 | 3.049", "-0.33 | -1.14 | 0.140 | 2.084", "0.00 | 0.00 | 0.000 | 1.292", "0.25 | 0.86 | 0.079 | 0.787", "0.50 | 1.71 | 0.319 | 0.382", "0.75 | 2.57 | 0.730 | 0.105", "1.00 | 3.43 | 1.311 | 0.000", "1.30 | 4.44 | (1.930) | 0.184", "1.52 | 5.21 | – | 0.635", "1.75 | 5.99 | – | 1.436", "1.97 | 6.73 | – | 2.637"]}, "host_crystal": {"primitive_cell_Å": ["0.0000 0.0000 2.9532", "4.5962 0.0000 0.0000", "0.0000 4.5962 0.0000"], "supercell_matrix": [[3, 0, 2], [-3, 2, 0], [-3, 0, 2]], "nearest_image_Å": 12.8, "means_over_directions_in_r²SCAN": {"optical_permittivity": 7.0, "static_permittivity": 562.0, "mean_longitudinal_optical_phonon_meV": 95}, "masses_of_one_band_and_valley_in_HSE06": {"electron": {"density_of_states": 0.89, "harmonic_mean": 0.84}, "hole": {"density_of_states": 2.6, "harmonic_mean": 2.6}}}, "notes_on_the_results": {"notes_with_values_in_HSE06_unless_they_name_another_method": ["v_Ti(-1) is never the lowest charge (a negative U), by at least 0.33 eV: 0 and -4 are equal at 1.09 eV from the valence band's edge.", "This v_Ti(-2) lies 0.45 eV above the lowest that was found at that charge, and so is metastable. The level between the two charges' lowest states is at 1.26 eV from the valence band's edge.", "v_Ti(-2) is never the lowest charge (a negative U), by at least 0.50 eV: 0 and -4 are equal at 1.09 eV from the valence band's edge."]}, "run_times": ["HSE06 relaxation and search for lower electronic states in our DFT code, 4 runs (143 atoms): 23 to 33 s each on one H100.", "HSE06 in our DFT code: both charges' relaxations, the points of both curves, and the searches for lower electronic states (143 atoms): 161 s on one H100.", "HSE06 relaxation of the perfect supercell, and band edges in the primitive cell, in our DFT code (144 atoms): 18 s on one H200.", "HSE06 electron–phonon couplings with the band edges in our DFT code (143 atoms): 114 s on one H100.", "DD-r²SCAN in our DFT code: both charges' relaxations, the points of both curves, and the searches for lower electronic states (143 atoms): 182 s on one H100.", "DD-r²SCAN relaxation of the perfect supercell, and band edges in the primitive cell, in our DFT code (144 atoms): 30 s on one H200.", "HISS in our DFT code: both charges' relaxations, the points of both curves, and the searches for lower electronic states (143 atoms): 217 s on one H100.", "HISS relaxation of the perfect supercell, and band edges in the primitive cell, in our DFT code (144 atoms): 29 s on one H100.", "r²SCAN in our DFT code: both charges' relaxations, the points of both curves, and the searches for lower electronic states (143 atoms): 827 s on 32 vCPUs (AMD EPYC 9755).", "r²SCAN relaxation of the perfect supercell, and band edges in the primitive cell, in our DFT code (144 atoms): 14 s on 32 vCPUs (AMD EPYC)."]}